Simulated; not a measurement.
{"formula": "Sr2Ni3IrSn4", "space_group": "P-4m2", "property": "Mössbauer parameters", "of": {"nucleus": "119Sn"}, "method": {"name": "r²SCAN", "program": "dft", "known_error": "In our tests its isomer shifts missed 27 measured ones by 0.12 mm/s on average, and its splittings were typically a quarter off, and too large for tin(II)."}, "notes": ["The parameters are for atoms at rest. Velocities are for the γ ray of 23.87 keV. The splitting has the sign of eQVzz, for the excited level's tabulated quadrupole moment Q of −132 mb (Stone, IAEA, INDC(NDS)-0833, 2021). A site's number counts its element's sites in the structure's order.", "The hyperfine field rests on the calculated magnetic order, leaves out its orbital and dipolar parts, and isn't given as a value. At Sb in Pd₂MnSb it was 15% too large (Phys. Rev. C 13, OSTI 7362589).", "The isomer shift is against CaSnO₃ or SnO₂, from the density at the nucleus by a straight line that is fitted to the measured shifts of 27 sites. How well it ranks similar crystals hasn't been tested.", "Spin–orbit coupling is left out, which can move the gradients at and beside Ir and Sn. In our tests it moved some heavy elements' by next to nothing, and Bi's in Bi₂Se₃ by over half.", "The gradients are those of the magnetic state, whose order, uneven filling of the orbitals or slight distortion can give a site a gradient or an asymmetry that the structure's symmetry forbids."], "caution": "The crystal's structure or ground state is in some doubt; see the notes after the results.", "structure": {"cell": {"a": 4.439, "c": 10.671}, "sites": [["Sr", "2g", 0, 0.5, 0.2477], ["Ni", "1a", 0, 0, 0], ["Ni", "2g", 0, 0.5, 0.6268], ["Ir", "1b", 0.5, 0.5, 0], ["Sn", "1c", 0.5, 0.5, 0.5], ["Sn", "1d", 0, 0, 0.5], ["Sn", "2g", 0, 0.5, 0.8691]], "relaxed_in": "r²SCAN", "starting_structure": "a calculated one from the Alexandria database"}, "values": {"sites": {"Sn1": {"isomer_shift_mm_per_s": 1.77, "quadrupole_splitting_mm_per_s": 1.15, "Vzz_1e21_V_per_m2": -13.9, "asymmetry": 0, "Vzz_axis": "along c", "contact_hyperfine_field_T": null}, "Sn2": {"isomer_shift_mm_per_s": 1.76, "quadrupole_splitting_mm_per_s": 1.13, "Vzz_1e21_V_per_m2": -13.6, "asymmetry": 0, "Vzz_axis": "along c", "contact_hyperfine_field_T": null}, "Sn3": {"isomer_shift_mm_per_s": 1.72, "quadrupole_splitting_mm_per_s": -0.56, "Vzz_1e21_V_per_m2": 6.76, "asymmetry": 0.1, "Vzz_axis": "at right angles to c", "contact_hyperfine_field_T": null}}, "mean_isomer_shift_mm_per_s": 1.74}, "ground_state": {"method": "r²SCAN", "program": "dft", "energy_above_hull_meV_per_atom": 31, "magnetic_order": "ferromagnetic", "kind_of_order_is_decided_in_this_method": false}, "notes_on_the_results": {"notes": ["At Sn1 the calculation gives a contact hyperfine field of −0.2 T, counted as positive along the crystal's net spin moment.", "At Sn2 the calculation gives a contact hyperfine field of −0.8 T, counted as positive along the crystal's net spin moment.", "At Sn3 the calculation gives a contact hyperfine field of +2.5 T, counted as positive along the crystal's net spin moment.", "By Löwdin's projections, Sn1's valence shell holds 1.37 s and 2.87 p electrons, of which the p orbital along the axis of Vzz holds 1.11 electrons, and the two across it 0.88 each on average; Sn2's valence shell holds 1.37 s and 2.87 p electrons, of which the p orbital along the axis of Vzz holds 1.11 electrons, and the two across it 0.88 each on average; Sn3's valence shell holds 1.36 s and 2.94 p electrons, of which the p orbital along the axis of Vzz holds 0.99 electrons, and the two across it 0.98 each on average. These counts move charge from anions to cations, so they compare only between sites with like neighbours, and to about 0.03 electron. In our tests such counts followed large changes of a gradient, but not always those of about 10%. In a few test crystals an s electron was worth about +3.6 mm/s of shift, and a p electron −0.4.", "The remaining notes are on the crystal's structure and ground state.", "The magnetic order is undecided, since the lowest states are too close to rank with confidence. DFT often gives a metal weak moments that the real one lacks, so this one's may not be real."]}, "run_times": {"this_property": ["r²SCAN single point with electric field gradients, 2 runs (10 atoms, spin-polarised): 80 s (864 k-points) and 2.2 min (1,960 k-points) on 16 vCPUs (AMD EPYC).", "r²SCAN single point (10 atoms, 512 k-points, spin-polarised): 61 s on 16 vCPUs (AMD EPYC).", "Together these used 73 vCPU-minutes."]}}